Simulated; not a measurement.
{"formula": "Rb2BrClF8", "space_group": "Immm", "property": "effective masses", "method": {"name": "r²SCAN without spin–orbit coupling or phonons, as the bare bands' conductivity masses, averaged over each edge's carriers at 300 K", "program": "The DFT code and BoltzTraP2 26.3.1"}, "notes": ["A carrier's mass is the harmonic mean over directions.", "The distance to the next band is the least at one k-point, among the states within 0.1 eV of the edge.", "A density-of-states mass gives the effective density of states at 300 K, and can lie under the conductivity mass where a band isn't parabolic.", "Values are capped at 50 mₑ. A heavier mass is only rough, and the interpolation's noise can make it far too light.", "Coordinates of k are in the reciprocal axes of the conventional cell.", "The remaining notes are on the crystal's structure and ground state.", "The gap of a halide in r²SCAN is typically 25 to 35% too narrow, by our tests."], "caution": "Some of these results are doubtful; see the notes after them.", "values": {"electron_mass_mₑ": 11, "electron_masses_by_direction_mₑ": {"along c": 8.9, "along b": 10, "along a": 13}, "electron_density_of_states_mass_mₑ": 6.6, "effective_density_of_conduction_states_at_300_K_per_cm3": 4.2e+20, "conduction_bottom_at": "zone-boundary point k = (0, 0, 1)", "distance_to_the_next_conduction_band_eV": 0.01, "hole_mass_mₑ": 6.3, "hole_masses_by_direction_mₑ": {"along a": 3.7, "along b": 5.0, "along c": "over 50"}, "hole_density_of_states_mass_mₑ": 8.6, "effective_density_of_valence_states_at_300_K_per_cm3": 6.3e+20, "valence_top_at": "Γ", "distance_to_the_next_valence_band_eV": 0.49}, "structure": {"cell": {"a": 5.308, "b": 6.594, "c": 11.707}, "sites": [["Rb", "4i", 0, 0, 0.2857], ["Br", "2b", 0, 0.5, 0.5], ["Cl", "2d", 0.5, 0, 0.5], ["F", "4h", 0, 0.2117, 0.5], ["F", "4j", 0.5, 0, 0.1643], ["F", "8l", 0, 0.3073, 0.1111]], "relaxed_in": "r²SCAN", "starting_structure": "a calculated one, made by putting other elements into a structure from the Materials Project or the Crystallography Open Database and relaxing it with the learned potential PET-OMat"}, "ground_state": {"method": "r²SCAN", "program": "dft", "energy_above_hull_meV_per_atom": 22, "magnetic_order": "none"}, "notes_on_the_results": {"notes": ["The valence band comes within 0.02 eV of its top at the zone-boundary point k = (0, 0, 1) too.", "Holes, whose edge lies at Γ: 3.68 mₑ along a, 4.98 along b and 1700 along c, with a harmonic mean of 6.34. Their band comes within 0.02 eV of that edge at the zone-boundary point k = (0, 0, 1), where the gap counts as direct. Their density-of-states mass, with all bands and valleys, is 8.61 mₑ. At the edge's own wavevector, the next band lies 0.69 eV lower. Among the states within 0.1 eV of the edge, that vertical distance falls to about 0.49 eV."], "on_the_method": {"known_error": "We have no test on bands as narrow as its electrons' and holes', whose masses depend strongly on the functional, and whose real carriers often hop as small polarons."}}, "run_times": {"this_property": ["r²SCAN single point with band energies (12 atoms, 48 k-points, bands at 54 k-points): 15 s on 4 vCPUs (Intel Xeon).", "r²SCAN single point with band energies, 3 runs (12 atoms, 48 k-points): from 7 s (bands at 185 k-points) to 15 s (bands at 320 k-points) on 16 vCPUs, summing to 36 s.", "BoltzTraP2, band interpolation and Boltzmann transport (12 atoms, 5 bands, 207 irreducible k-points): 5 s on 4 vCPUs (AMD EPYC).", "Together these used 11 vCPU-minutes."]}}